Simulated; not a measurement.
{"formula": "Mg2TiO4", "space_group": "C2", "property": "orbital make-up of the electronic states", "method": {"name": "r²SCAN, with Löwdin's projections of the states", "program": "our DFT code", "known_error": "In our tests on 61 crystals, our DFT code and VASP agreed within 0.05 eV on a centre and 1 point on a share nine times in ten, but another choice of orbitals often changes a share by 10 to 60% of itself, and typically moves a centre by 0.1 eV, or by 0.3 for an early metal's d and 0.7 for a metal's p."}, "notes": ["Our DFT code projects the states on free atoms' orbitals, made orthogonal by Löwdin's method, and our own script averages over energy, so counts and shares are approximate.", "A shell's centre is the mean energy of the middle 80% of its filled states, over all its element's atoms, and its marks are the means around their 10% and 90% points. Its count includes its share of the bonds, so a formally empty shell has one too.", "What a shell has below the lowest energy that is counted, as in the 2s bands of N, O and F, is left out, so its count can be short.", "Energies are from the valence-band top, and states are counted down to −12 eV. A shell may have gaps between its marks, so its centre is a mean and needn't be a level. Weight in a distant band can pull a mark far out, and the centre too.", "The shares of the highest filled and the lowest empty state are means over any states that are degenerate with them. Those within 0.3 eV can differ, since a flatter band nearby can outweigh that state.", "The rest of the states lies in shells that aren't named, such as most elements' outer s, or in no orbital, as between the atoms. Most metals' empty p shells aren't projected on, so their neighbours' counts and shares take in part of that weight.", "The remaining notes are on the crystal's structure and ground state.", "In a wide-gap oxide of Ti, V, Nb, Ta, Mo or W, the gap in r²SCAN is typically 0 to 15% below the measured edge of absorption, by our tests."], "values": {"filled_shells": {"Ti 3d": {"electrons_per_atom": 1.9, "centre_eV": -2.81, "lower_mark_eV": -4.0, "upper_mark_eV": -1.3}, "O 2p": {"electrons_per_atom": 5.2, "centre_eV": -1.82, "lower_mark_eV": -3.6, "upper_mark_eV": -0.4}}, "shares_within_0.3_eV_of_the_valence_band_top_percent": {"O 2p": 97, "Ti 3d": 1, "the rest": 2}, "shares_within_0.3_eV_of_the_conduction_band_bottom_percent": {"Ti 3d": 80, "O 2p": 15, "the rest": 5}, "shares_of_the_highest_filled_state_percent": {"O 2p": 98, "Ti 3d": 1, "the rest": 2}, "shares_of_the_lowest_empty_state_percent": {"Ti 3d": 80, "O 2p": 15, "the rest": 5}}, "structure": {"cell": {"a": 16.804, "b": 11.95, "c": 5.976, "beta": 90.09}, "sites": [["Mg", "2a", 0, 0, 0], ["Mg", "2b", 0, 0.4987, 0.5], ["Mg", "4c", 0.0624, 0.7483, 0.7468], ["Mg", "4c", 0.063, 0.2484, 0.7439], ["Mg", "4c", 0.125, 0.3739, 0.2531], ["Mg", "4c", 0.1249, 0.8751, 0.2491], ["Mg", "4c", 0.1867, 0.001, 0.7594], ["Mg", "4c", 0.1877, 0.5002, 0.7539], ["Mg", "4c", 0.2488, 0.2496, 0.5021], ["Ti", "2a", 0, 0.4921, 0], ["Ti", "2b", 0, 0.9926, 0.5], ["Ti", "4c", 0.1248, 0.1254, 0.2479], ["Ti", "4c", 0.1252, 0.6236, 0.265], ["Ti", "4c", 0.2478, 0.7565, 0.9972], ["O", "4c", 0.001, 0.3876, 0.2378], ["O", "4c", 0.0009, 0.8879, 0.2636], ["O", "4c", 0.008, 0.116, 0.26], ["O", "4c", 0.0085, 0.6161, 0.2397], ["O", "4c", 0.1166, 0.5043, 0.0174], ["O", "4c", 0.1181, 0.0049, 0.4853], ["O", "4c", 0.1214, 0.0062, 0.0301], ["O", "4c", 0.1238, 0.5058, 0.4747], ["O", "4c", 0.1273, 0.7428, 0.4713], ["O", "4c", 0.1277, 0.2435, 0.472], ["O", "4c", 0.1322, 0.2432, 0.0167], ["O", "4c", 0.1326, 0.7452, 0.014], ["O", "4c", 0.2413, 0.6324, 0.2358], ["O", "4c", 0.2421, 0.1333, 0.2429], ["O", "4c", 0.2491, 0.3616, 0.2376], ["O", "4c", 0.2489, 0.8607, 0.2356]], "relaxed_in": "r²SCAN", "starting_structure": "a calculated one from the Alexandria database"}, "ground_state": {"method": "r²SCAN", "program": "our DFT code", "energy_above_hull_meV_per_atom": 10, "magnetic_order": "none"}, "run_times": {"this_property": ["Our DFT code, r²SCAN single point with density of states (56 atoms, 45 k-points, 360-point k-mesh for the density of states): 6.7 min on 16 vCPUs (Intel Xeon)."]}}